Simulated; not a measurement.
{"formula": "La3CuGe", "space_group": "C2/m", "property": "magnetic moments under pressure", "method": {"name": "r²SCAN, from cells of slightly less and more volume with the shape and atoms relaxed, at 0 K", "program": "dft", "known_error": "In our tests of r²SCAN on three strongly magnetic metals, the net moment's fall with pressure was within 12% of the measured one in two of them, but three times too small in YFe₂, and in 29 crystals whose d ln m/d ln V was 1 or more, another meta-GGA found no magnetic order in half, and typically differed by a factor of two in the rest."}, "notes": ["The remaining notes are on the crystal's structure and ground state.", "r²SCAN can give a metal moments that are too large, or that the real one lacks, and can choose the wrong order."], "caution": "Some of these results are doubtful; see the notes after them.", "values": {"log_moment_slope_with_log_volume": null, "hydrostatic_bulk_modulus_GPa": 39.3}, "structure": {"cell": {"a": 15.773, "b": 4.231, "c": 8.78, "beta": 90.59}, "sites": [["La", "4i", 0.0389, 0, 0.3337], ["La", "4i", 0.2471, 0, 0.6835], ["La", "4i", 0.3943, 0, 0.0593], ["Cu", "4i", 0.2138, 0, 0.0565], ["Ge", "4i", 0.3878, 0, 0.4255]], "relaxed_in": "r²SCAN", "starting_structure": "a calculated one from the Alexandria database"}, "ground_state": {"method": "r²SCAN", "program": "dft", "energy_above_hull_meV_per_atom": 79, "magnetic_order": "ferromagnetic", "kind_of_order_is_decided_in_this_method": false}, "notes_on_the_results": {"notes": ["With 2% less and more volume (steps of 0.02 in ln V), and the shape and atoms relaxed, in the same magnetic order, the pressure changes by +0.79 and −0.78 GPa, which is a bulk modulus of 39.3 GPa. Each 1% of volume changes a by 0.33%, b by 0.24% and c by 0.43%, and the angles too.", "The integral of the spin density's size, which is 0.27 μB per atom, changes by −2.48% when squeezed and by +1.10% when stretched. Those make no single slope, as where the spin state changes. The squeezed side alone gives a d ln m/d ln V of 1.24 and the stretched side 0.55, and neither counts as a result.", "The remaining notes are on the crystal's structure and ground state.", "The magnetic order is undecided, since the lowest states are too close to rank with confidence."]}, "run_times": {"this_property": ["r²SCAN relaxation in a fixed cell, 9 runs (10 atoms, 288 k-points, spin-polarised): from 82 s (2 steps) to 8.9 min (4 steps) on 16 vCPUs (Intel Xeon), summing to 31 min."]}}